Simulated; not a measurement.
{"formula": "LiMgAuSn", "space_group": "F-43m", "property": "Seebeck coefficient against doping and temperature", "of": {"carriers": "electrons"}, "method": {"name": "Boltzmann equation at a constant relaxation time, on r²SCAN's bands with spin–orbit coupling", "program": "The DFT code and BoltzTraP2 26.3.1", "known_error": "In our tests on six undoped semimetals at 300 K, it had the wrong sign in four, and missed the measured coefficients by 9 to 177 μV/K. In later tests with the DFT code on ScAs and WSi₂, whose bands overlap by over 1 eV, it had the right signs, and missed their small coefficients by up to 7 μV/K. Our only test on a doped crystal whose bands overlap by over 0.1 eV in r²SCAN was Cu₃SbSe₄, which is really a semiconductor, and there it missed measured coefficients by up to 340 μV/K."}, "notes": ["Each mass is that of one parabolic band with as many electrons and the same conductivity or Seebeck coefficient. Those are of the electrons alone, and count the undoped crystal's own among them.", "While one sign of carrier conducts, the coefficient depends on how the relaxation time changes with energy, and not on its length. The second set of values has scattering in proportion to the density of states, which in doped crystals missed measurements by more, nearly always falling short, and sometimes had the wrong sign. Among undoped semimetals it had the measured sign in CoSi, NbP, NbAs, TaAs and ScAs, but on r²SCAN's bands not in Fe₂VAl.", "Doping only moves the Fermi level in the static crystal's bands, which is crude at 10²¹ per cm³. Phonon drag and polarons are left out, and whether the crystal can be so doped or so heated isn't calculated."], "caution": "Some of these results are doubtful; see the notes after them.", "values": {"net_doping_per_cm3": [1e+18, 1e+19, 1e+20, 1e+21], "seebeck_coefficient_microvolt_per_K": {"300 K": [0, 0, 0, -1], "600 K": [-1, -1, -1, -6], "900 K": [-2, -3, -3, -12]}, "seebeck_coefficient_with_scattering_by_density_of_states_microvolt_per_K": {"300 K": [5, 5, 6, 9], "600 K": [12, 12, 13, 17], "900 K": [21, 21, 21, 22]}, "conductivity_over_relaxation_time_1e18_per_ohm_m_s": {"300 K": [260, 260, 260, 260], "600 K": [260, 260, 260, 270], "900 K": [270, 270, 270, 270]}, "undoped_seebeck_coefficient_microvolt_per_K": {"300 K": 0, "600 K": -1, "900 K": -2}, "undoped_seebeck_coefficient_with_scattering_by_density_of_states_microvolt_per_K": {"300 K": 5, "600 K": 12, "900 K": 21}, "undoped_conductivity_over_relaxation_time_1e18_per_ohm_m_s": {"300 K": 260, "600 K": 260, "900 K": 270}, "undoped_carriers_of_each_sign_per_cm3": {"300 K": 1e+21, "600 K": 1e+21, "900 K": 1.1e+21}, "fermi_level_above_the_conduction_band_bottom_eV": {"300 K": [0.4, 0.4, 0.41, 0.53], "600 K": [0.39, 0.39, 0.41, 0.52], "900 K": [0.39, 0.39, 0.4, 0.51]}, "conductivity_mass_in_electron_masses": {"300 K": [0.38, 0.38, 0.38, 0.41], "600 K": [0.38, 0.39, 0.39, 0.41], "900 K": [0.39, 0.39, 0.39, 0.41]}, "seebeck_mass_in_electron_masses": {"300 K": [0.91, 0.91, 0.91, 0.99], "600 K": [0.95, 0.96, 0.96, 1.2], "900 K": [1.1, 1.1, 1.1, 1.3]}, "highest_power_factor_over_relaxation_time_1e10_W_per_m_K2_s": {"300 K": 0.059, "600 K": 0.94, "900 K": 4.2}, "doping_at_that_power_factor_per_cm3": {"300 K": 1e+21, "600 K": 1e+21, "900 K": 1e+21}, "seebeck_coefficient_at_that_power_factor_microvolt_per_K": {"300 K": -1, "600 K": -6, "900 K": -12}, "overlap_of_these_bands_eV": 1.35}, "structure": {"cell": {"a": 6.626}, "sites": [["Li", "4a", 0, 0, 0], ["Mg", "4c", 0.25, 0.25, 0.25], ["Au", "4b", 0.5, 0.5, 0.5], ["Sn", "4d", 0.75, 0.75, 0.75]], "relaxed_in": "r²SCAN", "starting_structure": "a calculated one from the Materials Project"}, "ground_state": {"method": "r²SCAN", "program": "dft", "energy_above_hull_meV_per_atom": 72, "magnetic_order": "none"}, "notes_on_the_results": {"notes": ["The undoped crystal's own electrons and holes change the coefficient by 10 μV/K or more up to 10²¹ per cm³ at 300 K, up to 10²¹ at 600 K and up to 10²¹ at 900 K, and the second set's often at heavier doping and lower temperature too. Those values hang on the overlap, and on giving electrons and holes the same relaxation time. r²SCAN can close a real gap. HSE06 gives these bands no gap.", "The bands have an overlap of 1.35 eV, against an overlap of 1.46 eV without spin–orbit coupling. A narrow gap or an overlap can change much with the method, and these results with it.", "Within 0.3 eV of their bottom, the conduction bands have minima at X (3 valleys). Valleys with a barrier of under 15 meV between them count as one.", "BoltzTraP2 interpolated the bands from 641 k-points that symmetry leaves distinct, and misses further points in and around the overlap by about 5 meV.", "If the real crystal has a gap, even HSE06 may leave it too narrow or closed, since the structure was relaxed without one, which can move the bonds that set it.", "The undoped values hang on the overlap, and the coefficient above all on the assumption that electrons and holes have the same relaxation time. At 600 and 900 K the two sets disagree even in its sign, so the bands alone don't settle it.", "The highest power factor is sought among the dopings of 10¹⁷ to 10²¹ per cm³ that give the coefficient the carriers' own sign, and leave the Fermi level within 0.5 eV of the overlap. At 300, 600 and 900 K it is still rising at one of those limits. At 300, 600 and 900 K its coefficient is under 100 μV/K in size, so the carriers' own conduction of heat would leave a poor thermoelectric."]}, "run_times": {"this_property": ["r²SCAN+SOC single point with band energies (4 atoms, 9×9×9 k-mesh, bands at 29 k-points): 21 s on 4 vCPUs (Intel Xeon).", "r²SCAN+SOC single point with band energies, 3 runs (4 atoms, 9×9×9 k-mesh): from 10 s (bands at 148 k-points) to 16 s (bands at 248 k-points) on 16 vCPUs, summing to 39 s.", "BoltzTraP2, band interpolation and Boltzmann transport (4 atoms, 14 bands, 641 irreducible k-points): 33 s on 4 vCPUs (AMD EPYC).", "BoltzTraP2, band interpolation and search for valleys (4 atoms, 14 bands, 641 irreducible k-points): 28 s on 4 vCPUs (AMD EPYC).", "Together these used 16 vCPU-minutes."]}}